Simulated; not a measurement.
{"formula": "CaGe(SO4)3", "space_group": "R3c", "property": "electronic permittivity and Born charges", "method": {"name": "HSE06 perturbation theory, with the ions held, on the structure from r²SCAN", "program": "dft", "known_error": "In our tests of HSE06 on 19 crystals without moments, the electronic permittivity was typically 2% from the measured one, and at worst 35% too low."}, "notes": ["The indices and the reflectance, at normal incidence, hold well below the gap and above the vibrations, and the polarisability is by Clausius and Mossotti's relation. A single permittivity is a mean over directions, and the single index and the reflectance follow from the mean electronic permittivity. The principal indices are listed lowest first, and the birefringence is their spread.", "Tensors have x along a and y in the plane of a and b, and a Born tensor is that of the atom at its site's listed position, with a row for each direction of the field. An element's sites are numbered in the structure's order.", "The structure's stability wasn't tested in HSE06.", "The remaining notes are on the crystal's structure and ground state.", "The gap in r²SCAN is typically 20 to 30% too narrow, by our tests."], "caution": "The crystal's structure or ground state is in some doubt; see the notes after the results.", "structure": {"cell": {"a": 8.476, "c": 21.963}, "sites": [["Ca", "6a", 0, 0, -0.001], ["Ge", "6a", 0, 0, 0.2189], ["S", "18b", 0.0976, 0.3621, 0.2888], ["O", "18b", 0.0347, 0.2869, 0.9809], ["O", "18b", 0.1233, 0.2034, 0.2712], ["O", "18b", 0.1349, 0.482, 0.238], ["O", "18b", 0.2439, 0.4512, 0.3381]], "relaxed_in": "r²SCAN", "starting_structure": "a calculated one from the Materials Project"}, "values": {"electronic_permittivity": 2.47, "refractive_index": 1.57, "principal_refractive_indices": [1.571, 1.573, 1.573], "birefringence": 0.002, "reflectance_below_the_gap": 0.049, "electronic_polarisability_Å3_per_formula_unit": 17.9, "electronic_permittivity_tensor": [[2.47, 0, 0], [0, 2.47, 0], [0, 0, 2.47]], "born_charges_e": [{"site": "Ca", "mean": 2.64, "tensor": [[2.74, -0.02, 0], [0.02, 2.74, 0], [0, 0, 2.45]]}, {"site": "Ge", "mean": 4.56, "tensor": [[4.48, -0.74, 0], [0.74, 4.48, 0], [0, 0, 4.72]]}, {"site": "S", "mean": 3.83, "tensor": [[3.38, 0.22, -0.16], [-0.07, 4.32, 0.66], [-0.24, 0.63, 3.79]]}, {"site": "O1", "mean": -1.4, "tensor": [[-1.56, 0.59, -0.25], [0.58, -1.56, 0.39], [-0.33, 0.53, -1.07]]}, {"site": "O2", "mean": -1.74, "tensor": [[-1.21, 0.59, 0.27], [0.77, -2.62, -0.84], [0.46, -1.0, -1.38]]}, {"site": "O3", "mean": -1.38, "tensor": [[-0.87, -0.05, 0.04], [-0.01, -1.56, 0.61], [0.04, 0.53, -1.7]]}, {"site": "O4", "mean": -1.72, "tensor": [[-1.26, -0.43, -0.47], [-0.54, -1.86, -1.05], [-0.61, -0.89, -2.03]]}]}, "ground_state": {"method": "r²SCAN", "program": "dft", "energy_above_hull_meV_per_atom": 4, "magnetic_order": "none"}, "notes_on_the_results": {"notes": ["The remaining notes are on the crystal's structure and ground state.", "The crystal's relaxation moved far from the starting structure."]}, "run_times": {"this_property": ["HSE06 single point (34 atoms, 9 k-points): 21 s on 16 vCPUs (Intel Xeon).", "HSE06 DFPT permittivity and Born charges with their ground state (34 atoms, 9 k-points, further k-points of its own for the field's response): 3.6 min on 16 vCPUs (Intel Xeon).", "Together these used 63 vCPU-minutes."]}}